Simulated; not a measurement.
{"formula": "La4ScAg3", "space_group": "Pmmm", "property": "electric field gradients and quadrupole couplings", "method": {"name": "r²SCAN", "program": "dft", "known_error": "In our tests on 74 crystals, none a known magnet or with a U, 83 quadrupole couplings lay typically 10% from the measured ones, but small ones can be far off, and in four salts with nearly degenerate d orbitals Fe's Mössbauer splittings were mostly 1.6 to 3 times too large."}, "notes": ["The gradients are for atoms at rest. Vzz is the tensor's principal value of largest size. A coupling is the size of eQVzz/h, for the isotope's tabulated quadrupole moment Q (Stone, IAEA, INDC(NDS)-0833, 2021). A site's number counts its element's sites in the structure's order.", "The gradients are those of the magnetic state, whose order, uneven filling of the orbitals or slight distortion can give a site a gradient or an asymmetry that the structure's symmetry forbids. Where it makes a site's atoms differ, the largest is given. An NQR line leaves out the hyperfine field of that order, which would split it."], "caution": "Some of these results are doubtful; see the notes after them.", "values": {"sites": {"La1": {"Vzz_1e21_V_per_m2": -15.6, "asymmetry": 0.49, "isotope": "139La", "quadrupole_coupling_size_MHz": 77.7, "highest_NQR_line_MHz": 16.3}, "La2": {"Vzz_1e21_V_per_m2": -1.59, "asymmetry": 0.45, "isotope": "139La", "quadrupole_coupling_size_MHz": 7.94, "highest_NQR_line_MHz": 1.66}, "La3": {"Vzz_1e21_V_per_m2": -5.94, "asymmetry": 0.4, "isotope": "139La", "quadrupole_coupling_size_MHz": 29.6, "highest_NQR_line_MHz": 6.24}, "Sc": {"Vzz_1e21_V_per_m2": -2.64, "asymmetry": 0.42, "Vzz_axis": "along a (towards a neighbouring Sc)", "isotope": "45Sc", "quadrupole_coupling_size_MHz": 14.1, "highest_NQR_line_MHz": 2.96}, "Ag1": {"Vzz_1e21_V_per_m2": 2.2, "asymmetry": 0.95}, "Ag2": {"Vzz_1e21_V_per_m2": 3.44, "asymmetry": 0.01}}}, "structure": {"cell": {"a": 3.712, "b": 5.507, "c": 11.132}, "sites": [["La", "1a", 0, 0, 0], ["La", "1c", 0, 0, 0.5], ["La", "2r", 0, 0.5, 0.2612], ["Sc", "1f", 0.5, 0.5, 0], ["Ag", "1h", 0.5, 0.5, 0.5], ["Ag", "2s", 0.5, 0, 0.236]], "relaxed_in": "r²SCAN", "starting_structure": "a calculated one from the Alexandria database"}, "ground_state": {"method": "r²SCAN", "program": "dft", "energy_above_hull_meV_per_atom": 56, "magnetic_order": "ferromagnetic"}, "notes_on_the_results": {"notes": ["At La1, La2, La3, Ag1 and Ag2, a coarser mesh of k-points may change the gradient by up to a quarter, or by 0.04 × 10²¹ V/m² where it is small.", "Where the asymmetry is near 1, Vzz's sign and axis say little.", "The remaining notes are on the crystal's structure and ground state.", "DFT often gives a metal weak moments that the real one lacks, so this one's may not be real."]}, "run_times": {"this_property": ["r²SCAN single point with electric field gradients, 2 runs (8 atoms, spin-polarised): 66 s (768 k-points) and 92 s (1,760 k-points) on 16 vCPUs (AMD EPYC)."]}}